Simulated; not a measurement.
{"title": "The residual resistivity of Cu (fcc) with Br on sites of Cu, 5.8 for each 100 of all its sites", "composition, at.%": {"Cu": 94.2, "Br": 5.8}, "the perfect crystal": "Cu (fcc), Fm-3m (225)", "series": ["The residual resistivity of Cu (fcc) with Br on sites of Cu", "The residual resistivity of Cu (fcc) with defects, about 6 for each 100 of all the crystal's sites", "The residual resistivity of metals with Br on sites of the host, about 6 for each 100 of all the crystal's sites"], "method": "The Kubo–Greenwood formula, summed by our own script on the levels and velocities of plane-wave PAW DFT in VASP 6.6.1, in r²SCAN, PBEsol and LDA, all on structures that PBEsol relaxed at 400 eV on 2×2×2 k-points. Each method has one self-consistent run on each cell, on 8 other inequivalent k-points, at 400 eV, with a Gaussian smearing of 0.1 eV and the PBE PAW datasets Cu and Br. The runs have no spin, and no moments were tried. A periodic cell conducts perfectly by itself, so each one's conductivity, as a mean over directions, was summed with an added scattering rate η of 0.1 to 0.5 eV (a Lorentzian's half width), and fitted to 1/(ρ + aη) + cη. The result is the cells' mean ρ, and the extrapolation is our own. The atoms are at rest, so it leaves out phonons, as well as grain boundaries, surfaces, spin–orbit coupling and localisation beyond the cell.", "structures found by": "Three supercells of different shapes each had 208 Cu sites. In each, 12 random Cu atoms were replaced by Br. Each cell was shaken and relaxed on the learned potential PET-MAD, and PBEsol then relaxed its atoms and its cell. The disorder is frozen in, and wasn't annealed. We didn't calculate whether the crystal would hold so much, or would hold it in this form, so a real film may instead have other defects, clusters or a second phase.", "our tests": "We compared about 680 of our results with about 3 defects for each 100 sites, in PBEsol, with the dilute limit by another method and program, which they needn't match exactly. In hosts with ample carriers, about 530 defects with no spin gave a median of 0.99 times that limit, with four fifths between 0.78 and 1.22 times, and all between 0.3 and 2.5. Another 70 weak scatterers, whose limit is under 5 µΩ·cm, gave 0.8 to 2.3 times, and 34 that were run with spin 0.2 to 1.9. In semimetals and other hosts with few carriers, 46 gave 0.1 to 3.3 times. That leaves out the cases that we call unresolved and ten whose guests lay in another place, and no larger amount was compared. The functionals share these errors, so their spread is no bound on them.", "lab check": "This method narrowly passed its lab check on crystals. r²SCAN (or PBEsol, for three with moments) was off by a factor of 1.32 on average, where our limit for passing is 1.35, against the measured residual resistivities of 21 crystals with 2 to 26% of vacancies or solutes. It gave 0.6 to 1.3 times the measured value, but 3.5 times for one nitride whose perfect crystal is unstable. It put in the right order all ten pairs that differ only in amount, and whose measured values differ by over 20%. None had interstitials or exchanged atoms, and none was of NiAl, TiN, Ru, Mo, Rh or Ir.", "results": {"r²SCAN": {"the residual resistivity, in µΩ·cm": 51.6, "the same from each cell alone, µΩ·cm": [52.4, 53.9, 48.6], "the same from η of 0.2 to 0.6 eV, µΩ·cm": 53.0, "the same for the perfect crystal, which should give zero, µΩ·cm": 0.0, "states at the Fermi level, per eV and atom": 0.27, "the perfect crystal's states there": 0.29}, "PBEsol": {"the residual resistivity, in µΩ·cm": 50.8, "the same from each cell alone, µΩ·cm": [52.1, 53.2, 47.3], "the same from η of 0.2 to 0.6 eV, µΩ·cm": 52.1, "the same for the perfect crystal, which should give zero, µΩ·cm": 0.0, "states at the Fermi level, per eV and atom": 0.29, "the perfect crystal's states there": 0.31}, "LDA": {"the residual resistivity, in µΩ·cm": 50.3, "the same from each cell alone, µΩ·cm": [51.2, 52.8, 47.0], "the same from η of 0.2 to 0.6 eV, µΩ·cm": 51.6, "the same for the perfect crystal, which should give zero, µΩ·cm": 0.0, "states at the Fermi level, per eV and atom": 0.29, "the perfect crystal's states there": 0.31}}, "the methods' range, as % of their mean": 3, "the resistivity over the number of defects for each 100 of all the sites, µΩ·cm": {"r²SCAN": 8.9, "PBEsol": 8.8, "LDA": 8.7}, "each element's rough share of the states at the Fermi level within the atoms' spheres, in r²SCAN, %": {"Cu": 96, "Br": 4}, "the relaxed cells, in PBEsol": {"density, g/cm³": 8.94, "the perfect crystal's density, g/cm³": 9.37, "swelling over the perfect crystal with as many sites, % by volume (unsure by 0.5 points or more)": 6.3, "the largest principal strain of any cell against the perfect crystal, at equal volumes, % (unsure by up to 2 points)": 0.9, "rms move of the atoms from their sites, Å": 0.18, "shortest and typical distance from an atom of the first element to the nearest of the second, Å": {"Br–Br": [2.95, 3.26], "Br–Cu": [2.4, 2.51], "Cu–Cu": [2.29, 2.46]}}, "the first cell": {"vectors, Å": [[3.671, -9.027, 9.074], [3.588, -7.27, -10.904], [12.73, 5.437, 0.068]], "atoms, Å": [["Cu", 16.3, -3.66, -9.04], ["Cu", 16.33, -5.48, -7.25], ["Cu", 16.34, -7.26, -5.45], ["Cu", 14.58, -10.95, -3.65], ["Cu", 16.33, -9.01, -3.67], ["Cu", 18.15, -7.28, -3.65], ["Cu", 14.5, -12.83, -1.92], ["Cu", 18.24, -8.97, -1.77], ["Cu", 10.97, -5.42, -9.08], ["Cu", 12.77, -3.73, -8.99], ["Cu", 14.62, -1.88, -8.92], ["Cu", 8.94, -8.99, -7.43], ["Cu", 10.97, -7.22, -7.31], ["Cu", 12.76, -5.48, -7.21], ["Cu", 14.54, -3.7, -7.21], ["Cu", 8.97, -10.93, -5.44], ["Cu", 10.81, -8.93, -5.42], ["Cu", 12.7, -7.23, -5.43], ["Cu", 14.53, -5.48, -5.42], ["Cu", 16.3, -3.72, -5.45], ["Cu", 9.0, -12.76, -3.69], ["Cu", 10.76, -10.91, -3.65], ["Cu", 12.57, -8.98, -3.64], ["Cu", 14.51, -7.23, -3.64], ["Cu", 16.31, -5.51, -3.61], ["Cu", 8.97, -14.53, -1.86], ["Cu", 10.82, -12.82, -1.95], ["Cu", 12.69, -10.97, -1.95], ["Cu", 14.32, -9.1, -2.04], ["Cu", 16.47, -7.19, -1.83], ["Cu", 14.48, -11.21, -0.08], ["Cu", 16.71, -8.99, 0.34], ["Cu", 18.29, -7.17, 0.11], ["Cu", 5.3, -7.26, -9.12], ["Cu", 7.14, -5.53, -9.17], ["Cu", 9.06, -3.88, -9.29], ["Cu", 5.35, -9.1, -7.32], ["Cu", 7.08, -7.28, -7.38], ["Cu", 9.25, -5.45, -7.38], ["Cu", 11.03, -3.69, -7.18], ["Cu", 12.82, -1.86, -7.13], ["Cu", 14.67, 0.01, -7.04], ["Cu", 5.39, -10.99, -5.58], ["Cu", 7.21, -9.21, -5.65], ["Cu", 10.99, -5.38, -5.4], ["Cu", 12.78, -3.65, -5.37], ["Cu", 14.61, -1.92, -5.37], ["Cu", 7.24, -11.0, -3.73], ["Cu", 9.01, -9.1, -3.64], ["Cu", 10.87, -7.15, -3.61], ["Cu", 12.74, -5.43, -3.6], ["Cu", 14.57, -3.69, -3.59], ["Cu", 7.21, -12.7, -1.88], ["Cu", 8.89, -10.91, -1.96], ["Cu", 10.78, -8.97, -1.95], ["Cu", 12.62, -7.16, -1.88], ["Cu", 14.54, -5.43, -1.8], ["Cu", 16.35, -3.71, -1.67], ["Cu", 7.19, -14.5, 0.0], ["Cu", 8.88, -12.8, -0.07], ["Cu", 12.52, -8.98, -0.29], ["Cu", 16.46, -5.41, 0.12], ["Cu", 14.86, -8.93, 2.12], ["Cu", 16.57, -7.15, 2.05], ["Cu", 3.59, -7.31, -7.24], ["Cu", 5.3, -5.49, -7.31], ["Cu", 5.32, -7.29, -5.53], ["Cu", 6.92, -5.49, -5.28], ["Cu", 9.23, -3.61, -5.27], ["Cu", 11.06, -1.85, -5.29], ["Cu", 12.82, -0.01, -5.3], ["Cu", 7.25, -7.1, -3.39], ["Cu", 9.09, -5.33, -3.47], ["Cu", 10.94, -3.65, -3.54], ["Cu", 12.74, -1.92, -3.5], ["Cu", 5.5, -10.91, -1.76], ["Cu", 7.35, -9.01, -1.7], ["Cu", 9.09, -7.18, -1.75], ["Cu", 10.9, -5.41, -1.76], ["Cu", 12.73, -3.69, -1.74], ["Cu", 14.56, -2.05, -1.72], ["Cu", 7.28, -10.83, 0.03], ["Cu", 9.08, -8.93, 0.06], ["Cu", 10.9, -7.17, 0.04], ["Cu", 12.7, -5.42, 0.05], ["Cu", 14.55, -3.72, 0.11], ["Cu", 7.3, -12.61, 1.87], ["Cu", 9.02, -10.76, 1.91], ["Cu", 10.88, -8.88, 1.9], ["Cu", 12.73, -7.16, 1.92], ["Cu", 14.59, -5.42, 1.93], ["Cu", 16.38, -3.65, 1.89], ["Cu", 12.8, -8.96, 3.76], ["Cu", 14.61, -7.15, 3.74], ["Cu", 16.4, -5.35, 3.72], ["Cu", 3.74, -5.43, -5.41], ["Cu", 5.33, -3.53, -5.33], ["Cu", 7.24, -1.72, -5.32], ["Cu", 3.64, -7.3, -3.56], ["Cu", 5.39, -5.38, -3.48], ["Cu", 7.25, -3.65, -3.62], ["Cu", 9.18, -1.8, -3.62], ["Cu", 10.93, 0.01, -3.6], ["Cu", 12.67, 1.94, -3.55], ["Cu", 5.45, -7.21, -1.67], ["Cu", 7.27, -5.36, -1.69], ["Cu", 9.17, -3.63, -1.72], ["Cu", 10.94, -1.84, -1.75], ["Cu", 12.56, 0.01, -1.76], ["Cu", 5.5, -9.07, 0.03], ["Cu", 7.28, -7.22, 0.03], ["Cu", 9.09, -5.4, 0.06], ["Cu", 10.92, -3.65, 0.06], ["Cu", 12.68, -1.91, 0.05], ["Cu", 5.51, -10.79, 1.85], ["Cu", 7.28, -9.0, 1.83], ["Cu", 9.09, -7.22, 1.83], ["Cu", 10.93, -5.43, 1.86], ["Cu", 12.75, -3.67, 1.86], ["Cu", 14.53, -1.91, 1.91], ["Cu", 7.28, -10.75, 3.67], ["Cu", 9.12, -8.99, 3.65], ["Cu", 10.97, -7.21, 3.69], ["Cu", 12.77, -5.41, 3.68], ["Cu", 14.54, -3.63, 3.7], ["Cu", 12.81, -7.22, 5.49], ["Cu", 14.56, -5.36, 5.51], ["Cu", 16.34, -3.58, 5.48], ["Cu", 5.58, -12.53, 3.68], ["Cu", 3.67, -3.48, -3.52], ["Cu", 5.38, -1.71, -3.64], ["Cu", 7.3, 0.08, -3.64], ["Cu", 3.76, -5.45, -1.72], ["Cu", 5.39, -3.6, -1.72], ["Cu", 9.21, 0.05, -1.77], ["Cu", 10.92, 1.86, -1.77], ["Cu", 12.67, 3.69, -1.75], ["Cu", 3.69, -7.37, 0.04], ["Cu", 5.48, -5.42, 0.07], ["Cu", 7.29, -3.62, 0.12], ["Cu", 9.19, -1.79, 0.11], ["Cu", 10.92, 0.0, 0.06], ["Cu", 12.66, 1.88, 0.03], ["Cu", 5.45, -7.27, 1.81], ["Cu", 7.29, -5.51, 1.8], ["Cu", 9.16, -3.61, 1.83], ["Cu", 10.96, -1.82, 1.87], ["Cu", 12.67, -0.01, 1.9], ["Cu", 5.46, -9.0, 3.62], ["Cu", 7.28, -7.26, 3.63], ["Cu", 9.16, -5.55, 3.6], ["Cu", 10.99, -3.63, 3.61], ["Cu", 12.74, -1.82, 3.67], ["Cu", 14.53, -0.05, 3.63], ["Cu", 5.45, -10.73, 5.44], ["Cu", 7.26, -8.99, 5.44], ["Cu", 9.11, -7.26, 5.44], ["Cu", 11.02, -5.51, 5.48], ["Cu", 12.76, -3.61, 5.48], ["Cu", 14.53, -1.81, 5.47], ["Cu", 10.98, -7.26, 7.25], ["Cu", 12.79, -5.45, 7.26], ["Cu", 14.58, -3.57, 7.27], ["Cu", 1.77, -3.38, -1.8], ["Cu", 3.6, -1.71, -1.79], ["Cu", 5.38, 0.06, -1.83], ["Cu", 3.62, -3.5, -0.01], ["Cu", 5.39, -1.7, 0.09], ["Cu", 7.33, 0.11, 0.06], ["Cu", 9.15, 1.82, 0.02], ["Cu", 10.92, 3.61, 0.04], ["Cu", 3.67, -5.48, 1.84], ["Cu", 5.32, -3.6, 1.69], ["Cu", 7.32, -1.68, 1.77], ["Cu", 9.16, 0.04, 1.82], ["Cu", 10.94, 1.8, 1.85], ["Cu", 3.6, -7.29, 3.59], ["Cu", 5.37, -5.57, 3.63], ["Cu", 9.17, -1.68, 3.6], ["Cu", 10.95, 0.01, 3.68], ["Cu", 5.4, -7.28, 5.43], ["Cu", 7.2, -5.6, 5.49], ["Cu", 10.99, -1.73, 5.49], ["Cu", 5.41, -9.01, 7.25], ["Cu", 7.22, -7.29, 7.25], ["Cu", 9.07, -5.56, 7.28], ["Cu", 1.75, -1.74, 0.01], ["Cu", 3.55, 0.01, -0.01], ["Cu", 5.41, 1.7, -0.06], ["Cu", 1.77, -3.58, 1.82], ["Cu", 3.54, -1.77, 1.78], ["Cu", 5.45, 0.08, 1.8], ["Cu", 3.58, -3.67, 3.54], ["Cu", 3.61, -5.48, 5.38], ["Cu", 3.61, -7.24, 7.22], ["Cu", 19.93, -10.85, -1.78], ["Br", 16.35, -10.61, -1.54], ["Br", 8.84, -7.08, -5.42], ["Br", 10.57, -10.98, -0.2], ["Br", 14.69, -7.57, -0.05], ["Br", 13.01, -10.39, 1.64], ["Br", 7.45, -3.83, -6.95], ["Br", 5.6, -9.06, -3.66], ["Br", 14.54, 0.09, -3.43], ["Br", 14.57, -0.03, 0.01], ["Br", 7.25, -1.81, -1.78], ["Br", 7.0, -3.61, 3.5], ["Br", 9.19, -3.65, 5.48]]}, "run_times": ["relaxations with the learned potential PET-MAD, and not DFT, 4 runs (208 atoms): 42 to 90 s each on 4 vCPUs (AMD EPYC).", "PBEsol relaxation, in VASP, 7 runs (208 atoms): 903 to 10,885 s each on 32 vCPUs (AMD EPYC, Intel Xeon).", "r²SCAN single point with optical matrix elements, in VASP, 6 runs (208 atoms): 2,275 to 4,885 s each on 32 vCPUs (AMD EPYC, Intel Xeon).", "PBEsol single point with optical matrix elements, in VASP, 6 runs (208 atoms): 2,099 to 4,886 s each on 32 vCPUs (AMD EPYC, Intel Xeon).", "LDA single point with optical matrix elements, in VASP, 6 runs (208 atoms): 2,284 to 4,117 s each on 32 vCPUs (AMD EPYC, Intel Xeon)."]}